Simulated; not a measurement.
{"formula": "Ni5InSe8", "space_group": "F-43m", "property": "band gap", "method": {"name": "HSE06, without phonons or spin–orbit coupling", "program": "dft", "known_error": "In our tests HSE06 and r²SCAN disagreed on which magnets are half-metals, as on Co₂MnSi and Co₂FeSi, and we have no test of one spin's gap against measurement."}, "notes": ["HSE06 exaggerates a metal's splitting of the spins, and can make a half-metal of one that really has no such gap, or no moments.", "The calculation keeps the crystal's symmetry, so it could miss a gap that needs orbitals or charges to order, or atoms to pair.", "The remaining notes are on the crystal's structure and ground state.", "Without a U, r²SCAN can turn an insulating sulfide or selenide with moments into a metal, as r²SCAN did GaV₄S₈ in our tests, though most such metals had no gap in HSE06 either.", "r²SCAN can give a metal moments that are too large, or that the real one lacks, and can choose the wrong order."], "caution": "Some of these results are doubtful; see the notes after them.", "structure": {"cell": {"a": 10.333}, "sites": [["Ni", "4a", 0, 0, 0], ["Ni", "16e", 0.6276, 0.6276, 0.6276], ["In", "4c", 0.25, 0.25, 0.25], ["Se", "16e", 0.3916, 0.3916, 0.3916], ["Se", "16e", 0.8664, 0.8664, 0.8664]], "relaxed_in": "r²SCAN", "starting_structure": "a calculated one from the Alexandria database"}, "values": {"band_gap_eV": 0.0, "gap_of_one_spin_eV": 1.57}, "ground_state": {"method": "r²SCAN", "program": "dft", "energy_above_hull_meV_per_atom": 58, "band_gap_eV": 0.0, "magnetic_order": "ferrimagnetic"}, "notes_on_the_results": {"notes": ["It is a half-metal in HSE06: the minority spin has a gap of 1.57 eV, with the Fermi level about 0.2 eV above the gap's lower edge.", "HSE06's state is the lower of two that were found with the d or f orbitals filled differently, by 11 meV per atom.", "In r²SCAN it is a half-metal too."]}, "run_times": {"this_property": ["HSE06 single point with band energies (14 atoms, 4×4×4 k-mesh, bands at 4 k-points, spin-polarised): 23 min on 16 vCPUs (Intel Xeon).", "PBEsol+U single point, 6 runs (14 atoms, 2×2×2 k-mesh, spin-polarised): 8 to 39 s each on 4 vCPUs (Intel Xeon), summing to 98 s.", "PBEsol+U search for the lowest filling of the orbitals (14 atoms, 2×2×2 k-mesh, spin-polarised, light settings): 20 s on 4 vCPUs (Intel Xeon).", "PBEsol+U single point (14 atoms, 2×2×2 k-mesh, spin-polarised): 21 s on 4 vCPUs (Intel Xeon).", "HSE06 single point with band energies (14 atoms, 4×4×4 k-mesh, bands at 4 k-points, spin-polarised): 4.0 min on 32 vCPUs (Intel Xeon).", "Together these used 8.4 vCPU-hours."]}}